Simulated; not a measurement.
{"formula": "Cs2AgBiBr6", "space_group": "Fm-3m", "property": "an insulator's quasiparticle gap, as photoemission measures it", "method": {"name": "G₀W₀, starting from the crystal as relaxed in r²SCAN+rVV10", "program": "dft", "settings": {"start": "HSE06"}, "as_run": ["G₀W₀ from HSE06, by the DFT code, on the structure that r²SCAN+rVV10 relaxed in the DFT code, with the screening's full dependence on frequency and without spin–orbit coupling or phonons."], "by_quantity": ["band gap, least direct gap: G₀W₀ from HSE06"], "in_general": "One step of many-body perturbation theory corrects a starting functional's band edges for screened exchange and correlation. Excitons, phonons and spin–orbit coupling, which usually lower absorption edges, are left out. Started from r²SCAN it averaged 0.1 eV above 24 simple solids' measured gaps, and started from HSE06 0.3, scattering by 0.2. Those tests extrapolated the basis, where this calculation takes the DFT code's correction for it, and their errors needn't hold where compact d or f levels form a band edge. The DFT code calculates the quasiparticle levels. Our own scripts extrapolate them in k-points, apply the DFT code's correction for the incomplete basis, interpolate the corrections onto the crystal's denser bands, and for heavy atoms may estimate spin–orbit coupling from its effect in r²SCAN."}, "notes": ["G₀W₀ from HSE06, by the DFT code, on the structure that r²SCAN+rVV10 relaxed in the DFT code, with the screening's full dependence on frequency and without spin–orbit coupling or phonons."], "caution": "Some of these results are doubtful; see the notes after them.", "values": {"band_gap_by_G₀W₀_from_HSE06_in_eV": 3.04, "least_direct_gap_by_G₀W₀_from_HSE06_in_eV": 4.14, "excess_of_the_least_direct_gap_over_the_band_gap_by_G₀W₀_from_HSE06_in_eV": 1.1}, "structure": {"cell": {"a": 11.236}, "sites": [["Cs", "8c", 0.25, 0.25, 0.25], ["Ag", "4a", 0, 0, 0], ["Bi", "4b", 0.5, 0.5, 0.5], ["Br", "24e", 0.2472, 0, 0]], "relaxed_in": "r²SCAN+rVV10", "starting_structure": "a calculated one from the Materials Project"}, "notes_on_the_results": {"notes": ["Band gap by G₀W₀: 3.04 eV, indirect, from X to L. The least direct gap is 4.14 eV, at a point near k = (0.79, 0.47, 0.24). Here k is in the reciprocal axes of the conventional cell.", "In HSE06, G₀W₀'s two edge states lie 2.07 eV apart. The quasiparticles' weights Z are 0.79 at the top and 0.81 at the bottom.", "Convergence: 16 k-points, with the screening and the empty bands cut off at 100 eV, give an unconverged 2.64 eV between the final edge states. Extrapolating the mesh, from 8 and 16 points, changes that by +0.01 eV. The DFT code's own correction for the incomplete basis, taken from two further runs on that finer mesh, one without it and one with it and with the program's own choice of bands and screening cutoff, changes those states' separation by +0.39 eV. An edge lies between the mesh's points, where the correction is interpolated. The numerical error is about ±0.25 eV, mostly from the basis. That error's share from the basis isn't measured for this crystal, but is taken as 40% of the correction, and at least 0.25 eV.", "The compact d levels of Ag converge very slowly with the basis in GW, so where they form a band edge, the gap rests on the DFT code's correction for that basis, and may be off by a few tenths of an eV. Spin–orbit coupling narrows r²SCAN's gap by 0.28 eV."], "on_the_method": {"caveats": ["The compact d levels of Ag converge very slowly with the basis in GW, so where they form a band edge, the gap rests on the DFT code's correction for that basis, and may be off by a few tenths of an eV.", "An edge lies between the mesh's points, where the correction is interpolated. The numerical error is about ±0.25 eV, mostly from the basis. That error's share from the basis isn't measured for this crystal, but is taken as 40% of the correction, and at least 0.25 eV."], "uncertainty_of_the_calculation": {"band gap": "0.25 eV"}}}, "run_times": {"this_calculation": ["G₀W₀@HSE06 quasiparticle energies with their ground state, 2 runs (10 atoms, 852 bands, 100 eV screening cutoff): 16 min (2×2×2 k-mesh) and 46 min (16 k-points) on 4 vCPUs.", "G₀W₀@HSE06 quasiparticle energies without the basis correction, with their ground state (10 atoms, 16 k-points, 852 bands, 100 eV screening cutoff): 44 s on 4 vCPUs (Intel Xeon).", "G₀W₀@HSE06 quasiparticle energies with the basis correction, with their ground state (10 atoms, 16 k-points, 459 bands, 101 eV screening cutoff): 40 s on 4 vCPUs (Intel Xeon).", "r²SCAN+rVV10 single point with band energies (10 atoms, 3×3×3 k-mesh, bands at 1 k-point): 25 s on 4 vCPUs (Intel Xeon).", "r²SCAN single point, 2 runs (10 atoms): 5 s (3×3×3 k-mesh) and 10 s (5×5×5 k-mesh) on 4 vCPUs (Intel Xeon).", "r²SCAN single point with band energies, 6 runs (10 atoms, 3×3×3 k-mesh): from 11 s (bands at 11 k-points) to 17 s (bands at 22 k-points) on 4 vCPUs (Intel Xeon), summing to 78 s.", "r²SCAN+SOC single point with band energies (10 atoms, 3×3×3 k-mesh, with a search for the band edges over many further k-points): 1.9 min on 16 vCPUs (Intel Xeon).", "Together these used 4.9 vCPU-hours."]}}